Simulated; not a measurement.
{"formula": "CsB3H8", "space_group": "Cmcm", "property": "relaxed structure and formation energy", "method": {"name": "r²SCAN", "program": "dft", "known_error": "On compounds other than oxides and halides in our tests, it missed measured formation enthalpies by 0.06 eV per atom and volumes by 1.6% on average. Its competing phases and elements may have used any of our builds. Put on one zero, their energies agreed within 0.13 meV per atom in nine of ten, but about one magnetic run in fifty ended in another state."}, "notes": ["The hull is built from a list of measured and predicted phases of these elements, in the same method. Most of those were relaxed by a learned potential and then loosely by DFT, which in a few left the potential's cell as it was.", "The formation energy leaves out zero-point energy, which matters with so much hydrogen.", "A label such as B1 counts that element's sites, in the structure's order.", "The crystal's relaxation began in space group Ama2 with 24 atoms in the primitive cell, and ended within 0.03 Å of the higher symmetry of space group Cmcm.", "The formation energy is relative to bcc Cs, α-rhombohedral B and H₂ molecules.", "The relaxed crystal is itself among the listed phases, one from the Materials Project.", "The gap in r²SCAN is typically 20 to 30% too narrow, by our tests."], "structure": {"cell": {"a": 7.37, "b": 8.6, "c": 8.83}, "sites": [["Cs", "4c", 0, 0.1777, 0.25], ["B", "4c", 0, 0.6008, 0.25], ["B", "8f", 0, 0.2217, 0.6479], ["H", "8f", 0, 0.3552, 0.5888], ["H", "8g", 0.1366, 0.5244, 0.25], ["H", "16h", 0.1385, 0.1639, 0.6013]], "relaxed_in": "r²SCAN", "before_relaxation": {"source": "a measured one from the Crystallography Open Database", "space_group": "Ama2", "cell": {"a": 8.872, "b": 8.669, "c": 7.43}, "sites": [["Cs", "4b", 0.25, 0.1775, 0], ["B", "4b", 0.25, 0.099, 0.492], ["B", "8c", 0.1467, 0.274, 0.516], ["H", "4b", 0.25, 0.025, 0.369], ["H", "4b", 0.25, 0.025, 0.632], ["H", "8c", 0.112, 0.329, 0.638], ["H", "8c", 0.114, 0.332, 0.365], ["H", "8c", 0.116, 0.159, 0.497]]}}, "values": {"formation_energy_eV_per_atom": -0.282, "energy_above_hull_meV_per_atom": 41, "cohesive_energy_eV_per_atom": 3.44, "band_gap_eV": 6.38, "gap_is_direct": true, "least_direct_gap_eV": 6.38, "density_g_per_cm3": 2.06, "volume_Å3_per_atom": 11.66, "magnetic_order": "none", "dimensions_of_bonding": 3, "is_polar": false, "nearest_neighbours_Å": {"B–H": 1.2, "Cs–H": 2.98}, "neighbours": {"Cs": "18 H at 2.98 to 3.38 Å", "B1": "4 H (2 at 1.20 and 2 at 1.47 Å) and 2 B at 1.77 Å (B–B–B 61°)", "B2": "3 H (2 at 1.21 and 1 at 1.26 Å) and 2 B at 1.77 and 1.80 Å (B–B–B 59°)", "H1": "2 B at 1.26 and 1.47 Å (80° apart) and 1 Cs at 3.36 Å", "H2": "1 B at 1.20 Å and 2 Cs at 2.98 and 3.15 Å", "H3": "1 B at 1.21 Å and 3 Cs (2 at 3.27 and 1 at 3.38 Å)"}, "shortest_distances_of_other_pairs_Å": {"Cs–B": 3.53}, "lowest_mixture_of_other_formulas": [{"formula": "Cs2B12H12", "space_group": "Fm-3", "share_of_atoms": 0.433, "formation_energy_eV_per_atom": -0.427, "structure_is_from": "the Materials Project"}, {"formula": "CsBH4", "space_group": "F-43m", "share_of_atoms": 0.3, "formation_energy_eV_per_atom": -0.46, "structure_is_from": "the Materials Project"}, {"formula": "H2", "share_of_atoms": 0.267}], "energy_above_that_mixture_meV_per_atom": 41}, "measured": ["The calculation began from the structure of COD 1539748 (Deiseroth et al., Zeitschrift für anorganische und allgemeine Chemie 571, 21, 1989).", "Measured on CsB3H8 (Ama2): volume 11.91 Å³/atom (diffraction)."], "notes_on_the_results": {"notes": ["DFT reaches this structure both by itself and after a learned potential has taken the relaxation's first steps. No distortion of lower symmetry was looked for, except any that an order of spins or orbitals brings, so the crystal may be unstable against one.", "Through its 4 H, B1 shares corners with 2 B (B–H–B 80°). Through its 3 H, B2 shares a corner with 1 B (B–H–B 80°). That count leaves out Cs.", "No other structure of this formula was found to lie lower.", "No moments survive from a start with parallel spins.", "The band gap is direct, at the zone-boundary point k = (0, 1, 0). The valence bands are as high at the zone-boundary point k = (0.5, 0.5, 0.5), to within 0.01 eV. Here k is in the reciprocal axes of the conventional cell."]}, "run_times": {"relaxation_and_ground_state": ["r²SCAN single point, 3 runs (24 atoms): from 12 s (144 k-points) to 18 s (32 k-points, spin-polarised) on 4 vCPUs (AMD EPYC), summing to 47 s.", "r²SCAN relaxation, 3 runs (24 atoms, 32 k-points): from 10 s (8 steps) to 12 s (6 steps) on 16 vCPUs (AMD EPYC), summing to 34 s.", "r²SCAN single point with band energies (24 atoms, 32 k-points, bands at 52 k-points): 7 s on 16 vCPUs (AMD EPYC).", "r²SCAN single point with band energies, 2 runs (24 atoms, 32 k-points): 8 s (bands at 26 k-points) and 9 s (bands at 17 k-points) on 4 vCPUs (AMD EPYC).", "Together these used 15 vCPU-minutes."]}}